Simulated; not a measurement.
{"formula": "SrAu2SiSe4", "space_group": "I222", "property": "Mössbauer parameters", "of": {"nucleus": "197Au"}, "method": {"name": "r²SCAN+rVV10", "program": "dft", "known_error": "Those of linear gold(I) were 11 to 38% too small, and those of square-planar gold(III) up to 1.9 mm/s off, most of all where the measured one is near zero."}, "notes": ["Spin–orbit coupling is left out, which can move the gradients at and beside Au. In our tests it moved some heavy elements' by next to nothing, and Bi's in Bi₂Se₃ by over half."], "caution": "The crystal's structure or ground state is in some doubt; see the notes after the results.", "structure": {"cell": {"a": 6.576, "b": 7.699, "c": 8.185}, "sites": [["Sr", "2a", 0, 0, 0], ["Au", "4h", 0.5, 0.3099, 0], ["Si", "2d", 0, 0.5, 0], ["Se", "8k", 0.1938, 0.3285, 0.1693]], "relaxed_in": "r²SCAN+rVV10", "starting_structure": "a calculated one, made by putting other elements into a structure from the Materials Project or the Crystallography Open Database and relaxing it with the learned potential PET-OMat"}, "values": {"sites": {"Au": {"isomer_shift_mm_per_s": null, "quadrupole_splitting_mm_per_s": -4.18, "Vzz_1e21_V_per_m2": -39.5, "asymmetry": 0.01, "Vzz_axis": "towards a neighbouring Se"}}}, "ground_state": {"method": "r²SCAN+rVV10", "program": "dft", "energy_above_hull_meV_per_atom": 49, "magnetic_order": "none"}, "notes_on_the_results": {"notes": ["The parameters are for atoms at rest. Velocities are for the γ ray of 77.3 keV. The splitting has the sign of eQVzz, for the ground level's tabulated quadrupole moment Q of +547 mb (Stone, IAEA, INDC(NDS)-0833, 2021).", "At Au the isomer shift comes out as +1.44 mm/s.", "By Löwdin's projections in the DFT code, Au's d orbitals hold 9.73 electrons, and dxy + dx²−y² − (dxz + dyz)/2 − dz² is +0.17, with z along the axis of Vzz. These counts move charge from anions to cations, so they compare only between sites with like neighbours, and to about 0.03 electron. A positive imbalance makes Vzz more positive, but uneven p orbitals, which aren't counted, often outweigh it.", "The isomer shift is against a source in Pt, from the density at the nucleus by a straight line that is fitted to the measured shifts of 12 sites. It misses those by nearly a fifth of their range, so the shift isn't given as a value.", "The remaining notes are on the crystal's structure and ground state.", "At its size, the gap in r²SCAN+rVV10 is typically 20 to 40% too narrow, by our tests, and can be under half the real one."]}, "run_times": {"this_property": ["r²SCAN+rVV10 single point with electric field gradients (8 atoms, 192 k-points): 25 s on 4 vCPUs (Intel Xeon).", "r²SCAN+rVV10 single point (8 atoms, 192 k-points): 32 s on 4 vCPUs (AMD EPYC).", "Together these used 3.8 vCPU-minutes."]}}